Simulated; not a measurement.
{"subject": "A step of wet etching: the Si–N bond of Si(NHSiH₃)(NH₂)₂–NHSiH₃, attacked in water by OH⁻ with N(CH₃)₄⁺, with 3 further water molecules", "context": "The cluster is a free molecule that stands for one site of silicon nitride, with no lattice to hold it. The etchant is met in concentrated TMAH. Clusters and etchants are crossed systematically, so this needn't be a workable etch, and one step's rate isn't a film's etch rate.", "cluster_smiles": "N[Si:1](N)(N[SiH3])[NH:2][SiH3]", "etchant_smiles": "[OH-:3].C[N+](C)(C)C", "numbered_atoms": "1 is the centre, 2 leaves it, and 3 or an atom like it attacks. Protons on N, O, S and halogens are free to move, so the names are of the starting forms.", "total_charge": 0, "method": {"search": "A learned potential (OrbMol-v2), with a correction for the solvent that we fitted to DFT, searched at random for the complexes, intermediates and saddles, with protons passing directly or by way of the other molecules. It kept only paths on which the named etchant breaks the named bond, though a water may bind the centre too, and which leave the cluster's other bonds whole. So an attack by another of the molecules, on another bond or on a capping group may be faster. Most of that search ran on a quicker network that we taught to copy the potential, which then refined the lowest. All structures are closed shells, so no path by way of radicals, or of the solid's own electrons and holes, was searched.", "structures_and_vibrations": "B3LYP-D4 in PySCF, in a C-PCM continuum of water with SMD's radii (but at least 2 Å for metals), then converged the lowest candidates, followed each saddle downhill to both its ends by relaxations in short steps, and gave the vibrations, by differences of its forces. Its basis is def2-SVP on H to F, and def2-TZVP on heavier atoms without the main groups' f functions, with diffuse functions on N, chalcogens and halogens. Every structure, vibration and energy here is from DFT or beyond. ", "energies": "Final energies are single points by PySCF, in the def2-TZVPD basis with density fitting, in SMD's continuum of water at 25 °C, with SMD18's radii for Br and I and at least 2 Å for each metal. Elements past Kr have def2's scalar-relativistic core potentials, and there is no other relativity, no spin–orbit coupling and no counterpoise correction. The second continuum is C-PCM, with 1.2 times the van der Waals radii (1.32 Å for H, and at least 2.4 Å for metals) and no surface tensions. The values in a vacuum are on the same structures. There most ions with two or more negative charges don't bind their last electrons, which only the basis holds in. CCSD(T) is a composite estimate of its basis limit in a vacuum, with ωB97M-V's solvation energy added: Hartree–Fock in quadruple zeta, MP2's correlation extrapolated from triple and quadruple zeta (both by PySCF), and Psi4's DLPNO-CCSD(T) less its local MP2 in triple zeta, with its normal cut-offs, but for a tight one on pairs and looser ones on triples. The bases are jun-cc-pV(n+d)Z for H, B to F and Al to Cl, cc-pwCVnZ for the d block, and aug-cc-pwCVnZ less its highest diffuse shell for the heavier p block, with core potentials from Cu on. The d block's outer cores and the heavier p block's d shells are correlated, and other cores are frozen. On 14 small reactions of ours, the local approximation was 0.014 eV (0.6% of their mean size) from canonical CCSD(T) on average, and at most 0.04 eV (3%), and bound every complex a little too weakly.", "charges_and_bond_orders": "Charges, Wiberg's bond orders (both in intrinsic atomic orbitals) and frontier levels are ωB97M-V's in SMD. Atoms are numbered by their lines in that point's own structure, and angles are in degrees.", "free_energies": "A free energy adds to each method's energy the zero-point and thermal terms of a rigid rotor and harmonic oscillator, with Grimme's free-rotor entropy for soft modes, at 1 mol/L. Each state is the lowest arrangement that was found for it, with no symmetry number or entropy of conformers, so values are for one bond. Changes of conformer and of hydrogen bonds, the moves of protons away from an intermediate's centre or within the reactants' and products' complexes, and a metal's uptake of water are all taken to be fast.", "barriers_and_rates": "The barrier is the largest rise in free energy along the path, from the separate reactants, their complex, or any intermediate that is reached before that rise's top. B3LYP-D4, with estimated thermal terms, judges which minima off the path are so reached. But where such a minimum seemed deep enough to raise the barrier, and its way in lay within about 30 kJ/mol of that top, ωB97M-V at 25 °C settles it for all methods. Every method's barrier is along the path that is lowest by ωB97M-V, which needn't be its own lowest. Rates are Eyring's, with no tunnelling or recrossing. The continuum is that of pure water at 25 °C at every temperature, which is a rough stand-in for a hot or concentrated bath, and its own entropy is counted in the energy. Bringing molecules together costs a gas's entropy here, so a barrier from the separate reactants probably grows too fast with temperature, by roughly 15 kJ/mol in 100 K, and these rates give no reliable activation energy."}, "known_errors": "These calculations missed their check against measurements, in every method. On 31 measured rates of molecules in water, ωB97M-V's barriers are 13 kJ/mol (17%) off on average, which is over a hundredfold in rate. It orders 49 of 53 clearly different pairs of molecules' rates rightly, but its differences are about as far off as the measured ones are large. Against 19 etch rates of Si, Ge and their compounds, each taken as one site's barrier, it's 27 kJ/mol (30%) off, and orders only 16 of 21 clear pairs rightly, so it doesn't predict selectivities. Its 22 activation energies are 30 kJ/mol (51%) too low on average. No molecule tested an oxidation, fluoride's attack on Si, or any bond of Si or Ge but Si–O, and nothing tested HfO₂, ZrO₂, a low-k film or any III–V compound but AlN. For Si–N bonds, ωB97M-V's barriers are 38 kJ/mol (40%) too low on average against six etch rates of silicon nitride, and they wrongly make it faster than silica in dilute HF. Water's own path also runs in such a bath, so a barrier above water's doesn't mean that this etchant slows the step. In our own tests, three new searches in place of the one, with an earlier and less thorough way of following them up, moved 102 barriers by 4 kJ/mol (6%) on average, 13 of them by over 10, and by at most 26. Converging and vibrating the structures again in a triple-zeta basis on every atom moved 21 smaller cases' barriers by 1.2 kJ/mol (1.4%) on average, and by at most 4. The forces leave out the grid's response. Adding it, on a finer grid, moved 34 structures' free energies by 0.3 kJ/mol on average (0.4% of a typical barrier), and by at most 3.", "separate_reactants": {"about": "The zero of every level is the cluster alone at 1 mol/L, and the etchant together with its waters at 1 mol/L, each in the continuum. That leaves out the coming together of C₄H₁₂N⁺ and OH⁻ from a dilute bath, whose free energy is +6 kJ/mol by ωB97M-V at 1 mol/L, from three waters round each.", "cluster": {"centre": "Si2", "centre's_charge": 1.74, "centre's_neighbours": [{"atoms": "Si2–N6", "group": "NH(Si), which leaves", "length_ang": 1.727, "bond_order": 0.76, "charge": -1.2, "hydrogen_bonds_accepted": 0}, {"atoms": "Si2–N1", "group": "NH₂", "length_ang": 1.717, "bond_order": 0.82, "charge": -1.05, "hydrogen_bonds_accepted": 0, "angle_from_the_leaving_atom": 105}, {"atoms": "Si2–N3", "group": "NH₂", "length_ang": 1.723, "bond_order": 0.78, "charge": -1.05, "hydrogen_bonds_accepted": 0, "angle_from_the_leaving_atom": 103}, {"atoms": "Si2–N4", "group": "NH(Si)", "length_ang": 1.727, "bond_order": 0.76, "charge": -1.2, "hydrogen_bonds_accepted": 0, "angle_from_the_leaving_atom": 118}], "highest_filled_eV": -9.36, "lowest_empty_eV": 0.837}, "etchant_with_its_waters": {"molecules": "C₄H₁₂N⁺ + OH⁻ + 3 H₂O", "highest_filled_eV": -9.823}}, "mechanism": "associative: the centre takes a new group, and the bond breaks afterwards", "lowest_path_found": [{"point": "the reactants' complex", "molecules": "Si₃H₁₂N₄ + C₄H₁₂N⁺ + OH⁻ + 3 H₂O", "free_energy_at_25_C_kJ_per_mol": {"ωB97M-V": 25.6, "PBE0-D3(BJ)": 20.9, "r²SCAN-D4": 20.5, "LC-ωPBE-D3(BJ)": 26.8, "ωB97M-V in C-PCM": 23.5}, "energy_without_thermal_terms_by_ωB97M-V_kJ_per_mol": -45.5, "centre": "Si2", "centre's_charge": 1.73, "centre's_neighbours": [{"atoms": "Si2–N6", "group": "NH(Si), which leaves", "length_ang": 1.724, "bond_order": 0.77, "charge": -1.19, "hydrogen_bonds_accepted": 0}, {"atoms": "Si2–N1", "group": "NH₂", "length_ang": 1.737, "bond_order": 0.77, "charge": -1.0, "hydrogen_bonds_accepted": 1, "angle_from_the_leaving_atom": 105}, {"atoms": "Si2–N3", "group": "NH₂", "length_ang": 1.722, "bond_order": 0.8, "charge": -1.04, "hydrogen_bonds_accepted": 0, "angle_from_the_leaving_atom": 104}, {"atoms": "Si2–N4", "group": "NH(Si)", "length_ang": 1.719, "bond_order": 0.77, "charge": -1.2, "hydrogen_bonds_accepted": 0, "angle_from_the_leaving_atom": 118}]}, {"point": "saddle 1", "what": "Between the two ends of its descents, Si2–O14 forms.", "unstable_mode_per_cm": "122i", "that_mode_mostly_changes": ["Si2–O14"], "free_energy_at_25_C_kJ_per_mol": {"ωB97M-V": 49.5, "PBE0-D3(BJ)": 51.1, "r²SCAN-D4": 49.5, "LC-ωPBE-D3(BJ)": 51.7, "ωB97M-V in C-PCM": 48.8}, "energy_without_thermal_terms_by_ωB97M-V_kJ_per_mol": -17.5, "centre": "Si2", "centre's_charge": 1.71, "centre's_neighbours": [{"atoms": "Si2–N6", "group": "NH(Si), which leaves", "length_ang": 1.734, "bond_order": 0.75, "charge": -1.18, "hydrogen_bonds_accepted": 0}, {"atoms": "Si2–N1", "group": "NH₂", "length_ang": 1.754, "bond_order": 0.74, "charge": -0.99, "hydrogen_bonds_accepted": 1, "angle_from_the_leaving_atom": 117}, {"atoms": "Si2–N3", "group": "NH₂", "length_ang": 1.751, "bond_order": 0.74, "charge": -1.04, "hydrogen_bonds_accepted": 0, "angle_from_the_leaving_atom": 105}, {"atoms": "Si2–N4", "group": "NH(Si)", "length_ang": 1.729, "bond_order": 0.75, "charge": -1.17, "hydrogen_bonds_accepted": 0, "angle_from_the_leaving_atom": 115}, {"atoms": "Si2–O14", "group": "OH", "length_ang": 2.538, "bond_order": 0.16, "charge": -0.93, "hydrogen_bonds_accepted": 2, "angle_from_the_leaving_atom": 79}]}, {"point": "intermediate 1", "what": "an adduct", "molecules": "Si₃H₁₃N₄O⁻ + C₄H₁₂N⁺ + 3 H₂O", "free_energy_at_25_C_kJ_per_mol": {"ωB97M-V": 25.2, "PBE0-D3(BJ)": 24.5, "r²SCAN-D4": 24.5, "LC-ωPBE-D3(BJ)": 25.3, "ωB97M-V in C-PCM": 23.7}, "energy_without_thermal_terms_by_ωB97M-V_kJ_per_mol": -54.8, "centre": "Si2", "centre's_charge": 1.69, "centre's_neighbours": [{"atoms": "Si2–N6", "group": "NH(Si), which leaves", "length_ang": 1.765, "bond_order": 0.71, "charge": -1.17, "hydrogen_bonds_accepted": 0}, {"atoms": "Si2–N1", "group": "NH₂", "length_ang": 1.784, "bond_order": 0.69, "charge": -0.99, "hydrogen_bonds_accepted": 1, "angle_from_the_leaving_atom": 121}, {"atoms": "Si2–N3", "group": "NH₂", "length_ang": 1.861, "bond_order": 0.59, "charge": -0.99, "hydrogen_bonds_accepted": 1, "angle_from_the_leaving_atom": 95}, {"atoms": "Si2–N4", "group": "NH(Si)", "length_ang": 1.764, "bond_order": 0.71, "charge": -1.17, "hydrogen_bonds_accepted": 0, "angle_from_the_leaving_atom": 120}, {"atoms": "Si2–O8", "group": "OH", "length_ang": 1.853, "bond_order": 0.47, "charge": -0.89, "hydrogen_bonds_accepted": 1, "angle_from_the_leaving_atom": 87}]}, {"point": "saddle 2", "what": "Between the two ends of its descents, H45 moves from O15 to N4.", "unstable_mode_per_cm": "951i", "that_mode_mostly_changes": ["O15–H45", "N4–H45"], "free_energy_at_25_C_kJ_per_mol": {"ωB97M-V": 54.1, "PBE0-D3(BJ)": 51.1, "r²SCAN-D4": 46.2, "LC-ωPBE-D3(BJ)": 52.5, "ωB97M-V in C-PCM": 66.8}, "energy_without_thermal_terms_by_ωB97M-V_kJ_per_mol": -17.4, "centre": "Si2", "centre's_charge": 1.7, "centre's_neighbours": [{"atoms": "Si2–N6", "group": "NH(Si), which leaves", "length_ang": 1.759, "bond_order": 0.7, "charge": -1.17, "hydrogen_bonds_accepted": 0}, {"atoms": "Si2–N1", "group": "NH₂", "length_ang": 1.775, "bond_order": 0.7, "charge": -0.99, "hydrogen_bonds_accepted": 1, "angle_from_the_leaving_atom": 116}, {"atoms": "Si2–N3", "group": "NH₂", "length_ang": 1.748, "bond_order": 0.77, "charge": -1.03, "hydrogen_bonds_accepted": 0, "angle_from_the_leaving_atom": 122}, {"atoms": "Si2–N4", "group": "NH₂(Si)", "length_ang": 2.001, "bond_order": 0.44, "charge": -1.03, "hydrogen_bonds_accepted": 0, "angle_from_the_leaving_atom": 88}, {"atoms": "Si2–O8", "group": "OH", "length_ang": 1.781, "bond_order": 0.54, "charge": -0.95, "hydrogen_bonds_accepted": 0, "angle_from_the_leaving_atom": 92}], "other_changing_bonds": [{"atoms": "N4–H45", "length_ang": 1.239, "bond_order": 0.49}, {"atoms": "O15–H45", "length_ang": 1.288, "bond_order": 0.37}]}, {"point": "intermediate 2", "what": "an adduct", "molecules": "Si₃H₁₄N₄O + C₄H₁₂N⁺ + OH⁻ + 2 H₂O", "free_energy_at_25_C_kJ_per_mol": {"PBE0-D3(BJ)": 51.9, "r²SCAN-D4": 49.0, "LC-ωPBE-D3(BJ)": 51.1, "ωB97M-V in C-PCM": 66.9}, "energy_without_thermal_terms_by_ωB97M-V_kJ_per_mol": -23.0, "note": "It's the same molecule as intermediate 3, but for its conformer and any protons away from the centre, with a like group named as the one that leaves. So no saddle need be crossed between them.", "centre": "Si2", "centre's_charge": 1.71, "centre's_neighbours": [{"atoms": "Si2–N6", "group": "NH(Si), which leaves", "length_ang": 1.751, "bond_order": 0.72, "charge": -1.18, "hydrogen_bonds_accepted": 0}, {"atoms": "Si2–N1", "group": "NH₂", "length_ang": 1.765, "bond_order": 0.72, "charge": -0.99, "hydrogen_bonds_accepted": 1, "angle_from_the_leaving_atom": 117}, {"atoms": "Si2–N3", "group": "NH₂", "length_ang": 1.741, "bond_order": 0.78, "charge": -1.03, "hydrogen_bonds_accepted": 0, "angle_from_the_leaving_atom": 120}, {"atoms": "Si2–N4", "group": "NH₂(Si)", "length_ang": 2.106, "bond_order": 0.36, "charge": -0.97, "hydrogen_bonds_accepted": 0, "angle_from_the_leaving_atom": 86}, {"atoms": "Si2–O8", "group": "OH", "length_ang": 1.753, "bond_order": 0.58, "charge": -0.94, "hydrogen_bonds_accepted": 0, "angle_from_the_leaving_atom": 95}]}, {"point": "intermediate 3", "what": "an adduct", "molecules": "Si₃H₁₄N₄O + C₄H₁₂N⁺ + OH⁻ + 2 H₂O", "free_energy_at_25_C_kJ_per_mol": {"ωB97M-V": 44.9, "PBE0-D3(BJ)": 48.0, "r²SCAN-D4": 45.5, "LC-ωPBE-D3(BJ)": 45.6, "ωB97M-V in C-PCM": 47.4}, "energy_without_thermal_terms_by_ωB97M-V_kJ_per_mol": -34.7, "note": "It's the same molecule as intermediate 2, but for its conformer and any protons away from the centre, with a like group named as the one that leaves. So no saddle need be crossed between them.", "centre": "Si2", "centre's_charge": 1.71, "centre's_neighbours": [{"atoms": "Si2–N6", "group": "NH₂(Si), which leaves", "length_ang": 2.196, "bond_order": 0.31, "charge": -0.96, "hydrogen_bonds_accepted": 0}, {"atoms": "Si2–N1", "group": "NH₂", "length_ang": 1.737, "bond_order": 0.78, "charge": -1.02, "hydrogen_bonds_accepted": 0, "angle_from_the_leaving_atom": 85}, {"atoms": "Si2–N3", "group": "NH₂", "length_ang": 1.761, "bond_order": 0.73, "charge": -1.01, "hydrogen_bonds_accepted": 1, "angle_from_the_leaving_atom": 85}, {"atoms": "Si2–N4", "group": "NH(Si)", "length_ang": 1.744, "bond_order": 0.73, "charge": -1.17, "hydrogen_bonds_accepted": 0, "angle_from_the_leaving_atom": 85}, {"atoms": "Si2–O8", "group": "OH", "length_ang": 1.736, "bond_order": 0.6, "charge": -0.93, "hydrogen_bonds_accepted": 0, "angle_from_the_leaving_atom": 176}]}, {"point": "saddle 3", "what": "Between the two ends of its descents, Si2–N6 breaks.", "unstable_mode_per_cm": "90i", "that_mode_mostly_changes": ["Si2–N6"], "free_energy_at_25_C_kJ_per_mol": {"ωB97M-V": 39.5, "PBE0-D3(BJ)": 44.4, "r²SCAN-D4": 39.9, "LC-ωPBE-D3(BJ)": 43.4, "ωB97M-V in C-PCM": 43.0}, "energy_without_thermal_terms_by_ωB97M-V_kJ_per_mol": -27.1, "note": "By ωB97M-V, with the thermal terms, it lies under a neighbouring minimum, and so is no barrier from that side.", "centre": "Si2", "centre's_charge": 1.74, "centre's_neighbours": [{"atoms": "Si2–N6", "group": "NH₂(Si), which leaves", "length_ang": 2.42, "bond_order": 0.21, "charge": -0.98, "hydrogen_bonds_accepted": 0}, {"atoms": "Si2–N1", "group": "NH₂", "length_ang": 1.735, "bond_order": 0.78, "charge": -1.04, "hydrogen_bonds_accepted": 0, "angle_from_the_leaving_atom": 83}, {"atoms": "Si2–N3", "group": "NH₂", "length_ang": 1.73, "bond_order": 0.79, "charge": -1.04, "hydrogen_bonds_accepted": 0, "angle_from_the_leaving_atom": 81}, {"atoms": "Si2–N4", "group": "NH(Si)", "length_ang": 1.742, "bond_order": 0.72, "charge": -1.2, "hydrogen_bonds_accepted": 0, "angle_from_the_leaving_atom": 82}, {"atoms": "Si2–O14", "group": "OH", "length_ang": 1.718, "bond_order": 0.63, "charge": -0.93, "hydrogen_bonds_accepted": 0, "angle_from_the_leaving_atom": 178}]}, {"point": "the products' complex", "molecules": "Si₂H₈N₃O⁻ + C₄H₁₂N⁺ + SiH₅N + 3 H₂O", "free_energy_at_25_C_kJ_per_mol": {"ωB97M-V": -30.7, "PBE0-D3(BJ)": -28.2, "r²SCAN-D4": -34.3, "LC-ωPBE-D3(BJ)": -26.2, "ωB97M-V in C-PCM": -32.0}, "energy_without_thermal_terms_by_ωB97M-V_kJ_per_mol": -103.5, "centre": "Si2", "centre's_charge": 1.74, "centre's_neighbours": [{"atoms": "Si2–N6", "group": "NH₂(Si), which leaves", "length_ang": 3.646, "bond_order": 0, "charge": -1.02, "hydrogen_bonds_accepted": 1}, {"atoms": "Si2–N1", "group": "NH₂", "length_ang": 1.734, "bond_order": 0.77, "charge": -1.05, "hydrogen_bonds_accepted": 0}, {"atoms": "Si2–N3", "group": "NH₂", "length_ang": 1.758, "bond_order": 0.71, "charge": -1.02, "hydrogen_bonds_accepted": 1}, {"atoms": "Si2–N4", "group": "NH(Si)", "length_ang": 1.741, "bond_order": 0.72, "charge": -1.19, "hydrogen_bonds_accepted": 0}, {"atoms": "Si2–O14", "group": "O", "length_ang": 1.599, "bond_order": 0.93, "charge": -1.07, "hydrogen_bonds_accepted": 3}], "imaginary_modes_counted_as_real_per_cm": ["35i"]}], "barrier": {"at_25_C_kJ_per_mol": {"ωB97M-V": 54.1, "PBE0-D3(BJ)": 51.1, "r²SCAN-D4": 49.5, "LC-ωPBE-D3(BJ)": 52.5, "ωB97M-V in C-PCM": 66.8}, "range_over_the_methods_kJ_per_mol": 17.3, "that_range_as_percent_of_ωB97M-V's_barrier": 32, "by_ωB97M-V_it_runs": "from the separate reactants to saddle 2", "its_parts_by_ωB97M-V_kJ_per_mol": {"energy_in_a_vacuum": -38.9, "the_continuum": 21.5, "zero_point_energy": 9.3, "thermal_enthalpy": -4.1, "minus_T_times_entropy": 66.3}, "the_same_rise_by_the_structures'_B3LYP-D4_kJ_per_mol": 74.4}, "rates": [{"celsius": 25, "barrier_by_ωB97M-V_kJ_per_mol": 54.1, "log10_of_the_rate_per_second_with_1_mol_per_L_of_etchant_with_its_parts_together": {"ωB97M-V": 3.3, "PBE0-D3(BJ)": 3.8, "r²SCAN-D4": 4.1, "LC-ωPBE-D3(BJ)": 3.6, "ωB97M-V in C-PCM": 1.1}}, {"celsius": 80, "barrier_by_ωB97M-V_kJ_per_mol": 66.2, "log10_of_the_rate_per_second_with_1_mol_per_L_of_etchant_with_its_parts_together": {"ωB97M-V": 3.1, "PBE0-D3(BJ)": 3.5, "r²SCAN-D4": 3.9, "LC-ωPBE-D3(BJ)": 3.3, "ωB97M-V in C-PCM": 1.2}}], "another_path": {"mechanism": "associative: the centre takes a new group, and the bond breaks afterwards", "points": ["the reactants' complex", "saddle 1", "intermediate 1", {"point": "saddle 4", "what": "Between the two ends of its descents, H45 moves from O15 to N6.", "unstable_mode_per_cm": "1090i", "that_mode_mostly_changes": ["N6–H45", "O15–H45"], "free_energy_at_25_C_kJ_per_mol": {"ωB97M-V": 54.1, "PBE0-D3(BJ)": 51.7, "r²SCAN-D4": 47.3, "LC-ωPBE-D3(BJ)": 52.7, "ωB97M-V in C-PCM": 51.7}, "energy_without_thermal_terms_by_ωB97M-V_kJ_per_mol": -19.0, "centre": "Si2", "centre's_charge": 1.69, "centre's_neighbours": [{"atoms": "Si2–N6", "group": "NH(Si), which leaves", "length_ang": 2.005, "bond_order": 0.45, "charge": -1.05, "hydrogen_bonds_accepted": 1}, {"atoms": "Si2–N1", "group": "NH₂", "length_ang": 1.748, "bond_order": 0.77, "charge": -1.02, "hydrogen_bonds_accepted": 0, "angle_from_the_leaving_atom": 89}, {"atoms": "Si2–N3", "group": "NH₂", "length_ang": 1.777, "bond_order": 0.71, "charge": -1.0, "hydrogen_bonds_accepted": 1, "angle_from_the_leaving_atom": 88}, {"atoms": "Si2–N4", "group": "NH(Si)", "length_ang": 1.757, "bond_order": 0.71, "charge": -1.17, "hydrogen_bonds_accepted": 0, "angle_from_the_leaving_atom": 89}, {"atoms": "Si2–O8", "group": "OH", "length_ang": 1.779, "bond_order": 0.54, "charge": -0.94, "hydrogen_bonds_accepted": 0, "angle_from_the_leaving_atom": 176}], "other_changing_bonds": [{"atoms": "N6–H45", "length_ang": 1.294, "bond_order": 0.44}, {"atoms": "O15–H45", "length_ang": 1.235, "bond_order": 0.42}]}, "intermediate 3", "saddle 3", "the products' complex"], "barrier_at_25_C_kJ_per_mol": {"ωB97M-V": 54.1, "PBE0-D3(BJ)": 51.7, "r²SCAN-D4": 49.5, "LC-ωPBE-D3(BJ)": 52.7, "ωB97M-V in C-PCM": 51.7}}, "other_minima": [{"point": "intermediate 4", "what": "an adduct", "molecules": "Si₃H₁₄N₄O + C₄H₁₂N⁺ + OH⁻ + 2 H₂O", "free_energy_at_25_C_kJ_per_mol": {"ωB97M-V": 9.0, "PBE0-D3(BJ)": 13.3, "r²SCAN-D4": 6.9, "LC-ωPBE-D3(BJ)": 11.6, "ωB97M-V in C-PCM": 7.7}, "energy_without_thermal_terms_by_ωB97M-V_kJ_per_mol": -67.5, "centre": "Si2", "centre's_charge": 1.7, "centre's_neighbours": [{"atoms": "Si2–N6", "group": "NH(Si), which leaves", "length_ang": 1.752, "bond_order": 0.72, "charge": -1.19, "hydrogen_bonds_accepted": 0}, {"atoms": "Si2–N1", "group": "NH₂", "length_ang": 1.742, "bond_order": 0.78, "charge": -1.04, "hydrogen_bonds_accepted": 0, "angle_from_the_leaving_atom": 122}, {"atoms": "Si2–N3", "group": "NH₃", "length_ang": 2.052, "bond_order": 0.39, "charge": -0.78, "hydrogen_bonds_accepted": 0, "angle_from_the_leaving_atom": 88}, {"atoms": "Si2–N4", "group": "NH(Si)", "length_ang": 1.755, "bond_order": 0.71, "charge": -1.19, "hydrogen_bonds_accepted": 0, "angle_from_the_leaving_atom": 118}, {"atoms": "Si2–O8", "group": "OH", "length_ang": 1.769, "bond_order": 0.55, "charge": -0.93, "hydrogen_bonds_accepted": 0, "angle_from_the_leaving_atom": 94}]}], "ways_into_side_wells": [{"from": "intermediate 1", "to": "intermediate 4", "point": "saddle 5", "what": "Between the two ends of its descents, H43 moves from O14 to N3.", "unstable_mode_per_cm": "917i", "that_mode_mostly_changes": ["N3–H43", "O14–H43"], "free_energy_at_25_C_kJ_per_mol": {"ωB97M-V": 24.7, "PBE0-D3(BJ)": 20.7, "r²SCAN-D4": 17.4, "LC-ωPBE-D3(BJ)": 22.2, "ωB97M-V in C-PCM": 30.4}, "energy_without_thermal_terms_by_ωB97M-V_kJ_per_mol": -47.0, "note": "By ωB97M-V, with the thermal terms, it lies under a neighbouring minimum, and so is no barrier from that side.", "centre": "Si2", "centre's_charge": 1.7, "centre's_neighbours": [{"atoms": "Si2–N6", "group": "NH(Si), which leaves", "length_ang": 1.76, "bond_order": 0.71, "charge": -1.17, "hydrogen_bonds_accepted": 0}, {"atoms": "Si2–N1", "group": "NH₂", "length_ang": 1.784, "bond_order": 0.7, "charge": -0.99, "hydrogen_bonds_accepted": 1, "angle_from_the_leaving_atom": 118}, {"atoms": "Si2–N3", "group": "NH₂", "length_ang": 1.908, "bond_order": 0.53, "charge": -0.9, "hydrogen_bonds_accepted": 1, "angle_from_the_leaving_atom": 90}, {"atoms": "Si2–N4", "group": "NH(Si)", "length_ang": 1.757, "bond_order": 0.72, "charge": -1.17, "hydrogen_bonds_accepted": 0, "angle_from_the_leaving_atom": 122}, {"atoms": "Si2–O8", "group": "OH", "length_ang": 1.81, "bond_order": 0.5, "charge": -0.91, "hydrogen_bonds_accepted": 0, "angle_from_the_leaving_atom": 88}], "other_changing_bonds": [{"atoms": "N3–H43", "length_ang": 1.34, "bond_order": 0.41}, {"atoms": "O14–H43", "length_ang": 1.182, "bond_order": 0.46}]}], "net_reaction": {"about": "That bond's reaction with the neutral reagent, between separate molecules in the continuum with no explicit water, each at 1 mol/L but for water, which is pure. Against eight measured equilibria, ωB97M-V's net reactions are 28 kJ/mol (109%) too favourable for the four in which HF replaces a borate's OH, and 6 (47%) off on average for the rest.", "smiles": "N[Si](N)(N[SiH3])N[SiH3] + O >> N[SiH3] + N[Si](N)(O)N[SiH3]", "free_energy_at_25_C_kJ_per_mol": {"ωB97M-V": -39.1, "PBE0-D3(BJ)": -34.8, "r²SCAN-D4": -41.5, "LC-ωPBE-D3(BJ)": -33.9, "CCSD(T)": -37.4, "ωB97M-V in C-PCM": -44.4}, "energy_without_thermal_terms_by_ωB97M-V_kJ_per_mol": -22.1}, "other_saddles_or_held_points": {"about": "These are the structures' own B3LYP-D4 energies, with no thermal terms, above the reactants' complex. None is on the paths above.", "list": [{"between": ["the products' complex", "an adduct"], "is_a_saddle": true, "energy_kJ_per_mol": 55.3, "changing_bonds_ang": ["Si–N 2.48"]}, {"between": ["intermediate 4", "an adduct"], "is_a_saddle": true, "energy_kJ_per_mol": 63.4, "changing_bonds_ang": ["N–H 1.20", "O–H 1.35"]}, {"between": ["intermediate 3", "an adduct"], "is_a_saddle": true, "energy_kJ_per_mol": 67.4, "changing_bonds_ang": ["N–H 1.18", "O–H 1.37"]}, {"between": ["an adduct", "an adduct"], "is_a_saddle": true, "energy_kJ_per_mol": 69.1, "changing_bonds_ang": ["O–H 1.14", "O–H 1.30"]}]}, "starts_in_the_search": 8745, "series": ["Si(NH₂)–NHSiH₃, with NH₂ or NHSiH₃ on the centre, in which what changes is the number of NHSiH₃ groups on the centre", "Si(NHSiH₃)(NH₂)₂–NHSiH₃ with each etchant"], "structures_ang": {"the separate cluster": ["N -2.078 -1.458 -0.126", "Si -0.740 -0.382 -0.084", "N -0.831 1.268 -0.572", "N 0.408 -1.050 -1.188", "Si 1.712 -0.251 -1.990", "N -0.308 -0.267 1.584", "Si 0.581 0.983 2.375", "H -2.837 -1.350 0.543", "H -2.434 -1.792 -1.020", "H -0.946 1.498 -1.558", "H -1.343 1.936 0.000", "H 0.391 -2.064 -1.290", "H 2.580 0.507 -1.050", "H 2.537 -1.284 -2.667", "H 1.243 0.717 -3.017", "H -0.499 -1.092 2.153", "H 1.868 1.288 1.695", "H -0.177 2.261 2.452", "H 0.874 0.532 3.760"], "the reactants' complex": ["N -0.309 1.636 1.340", "Si -1.516 1.269 0.147", "N -1.929 2.414 -1.071", "N -0.916 -0.084 -0.725", "Si -1.283 -0.548 -2.341", "N -2.971 1.066 1.049", "Si -4.592 1.160 0.470", "O -2.682 -1.065 3.380", "C 4.665 0.314 -1.059", "N 3.208 0.031 -0.852", "C 2.837 -1.233 -1.568", "C 2.931 -0.129 0.613", "C 2.395 1.169 -1.395", "O -0.193 -2.380 0.927", "O -2.738 -2.671 1.083", "O 0.044 -0.724 2.932", "H 0.641 1.781 0.999", "H -0.538 2.381 1.999", "H -1.269 2.611 -1.821", "H -2.417 3.268 -0.810", "H -0.525 -0.856 -0.158", "H -2.739 -0.692 -2.616", "H -0.637 -1.860 -2.602", "H -0.760 0.431 -3.332", "H -2.873 0.545 1.926", "H -5.498 0.722 1.562", "H -4.962 2.547 0.079", "H -4.850 0.300 -0.718", "H -1.707 -0.907 3.344", "H 4.849 0.423 -2.134", "H 5.244 -0.524 -0.655", "H 4.917 1.242 -0.532", "H 1.773 -1.431 -1.395", "H 3.446 -2.051 -1.168", "H 3.032 -1.097 -2.638", "H 3.537 -0.960 0.992", "H 3.198 0.804 1.122", "H 1.865 -0.344 0.743", "H 1.334 0.935 -1.247", "H 2.620 1.278 -2.462", "H 2.667 2.081 -0.851", "H 0.351 -3.177 0.873", "H -3.093 -2.138 0.356", "H -2.829 -1.649 2.600", "H -1.712 -2.602 0.987", "H -0.037 0.129 2.437", "H 0.021 -1.418 2.191"], "saddle 1": ["N 3.504 0.569 -0.125", "Si 1.769 0.494 -0.370", "N 1.519 2.084 -1.062", "N 0.776 0.627 1.039", "Si 0.299 2.078 1.825", "N 1.196 -0.610 -1.578", "Si 0.808 -0.236 -3.209", "O -0.046 -2.965 1.255", "C -2.459 0.974 -0.929", "N -3.045 -0.329 -0.475", "C -4.504 -0.368 -0.813", "C -2.339 -1.458 -1.163", "C -2.872 -0.463 1.009", "O 2.164 -1.724 0.798", "O 3.176 -1.048 3.116", "O 4.126 1.583 2.360", "H 3.962 -0.337 -0.050", "H 3.999 1.127 -0.822", "H 0.587 2.373 -1.349", "H 2.212 2.488 -1.688", "H 0.639 -0.231 1.568", "H -0.390 1.694 3.087", "H -0.646 2.904 1.030", "H 1.435 2.971 2.193", "H 1.202 -1.594 -1.317", "H 0.452 -1.508 -3.895", "H -0.345 0.692 -3.347", "H 1.935 0.385 -3.960", "H 0.850 -2.494 1.071", "H -2.982 1.789 -0.415", "H -2.590 1.056 -2.013", "H -1.395 0.980 -0.671", "H -4.913 -1.329 -0.480", "H -4.612 -0.262 -1.899", "H -5.004 0.460 -0.297", "H -2.492 -1.354 -2.244", "H -1.272 -1.396 -0.923", "H -2.762 -2.404 -0.805", "H -1.801 -0.435 1.235", "H -3.306 -1.419 1.325", "H -3.388 0.373 1.495", "H 2.765 -2.283 0.287", "H 3.504 -0.137 2.978", "H 0.128 -3.538 2.015", "H 2.803 -1.317 2.210", "H 3.469 2.264 2.569", "H 3.885 1.273 1.433"], "intermediate 1": ["N 0.282 1.855 -3.185", "Si 0.218 1.053 -1.592", "N 1.927 0.365 -1.859", "N -0.442 -0.578 -1.469", "Si -2.079 -0.997 -1.193", "N 0.632 1.942 -0.124", "Si 2.169 2.250 0.561", "O -1.512 1.686 -1.390", "C 0.998 -1.511 1.721", "N 0.023 -1.368 2.850", "C -1.087 -2.361 2.681", "C -0.544 0.020 2.848", "C 0.723 -1.620 4.151", "O -2.792 2.422 0.810", "O -0.658 0.037 -5.026", "O 1.835 -1.180 -4.132", "H 1.210 2.012 -3.577", "H -0.255 2.715 -3.279", "H 2.665 1.050 -2.032", "H 2.265 -0.244 -1.112", "H 0.197 -1.354 -1.627", "H -2.642 -0.551 0.109", "H -3.036 -0.568 -2.252", "H -2.140 -2.491 -1.169", "H -0.133 2.450 0.316", "H 1.975 3.150 1.733", "H 3.124 2.934 -0.360", "H 2.885 1.042 1.054", "H -2.024 1.723 -2.209", "H 0.483 -1.278 0.781", "H 1.820 -0.804 1.882", "H 1.374 -2.540 1.715", "H -1.587 -2.164 1.727", "H -0.656 -3.369 2.686", "H -1.792 -2.241 3.512", "H -1.051 0.187 1.892", "H -1.253 0.108 3.680", "H 0.280 0.732 2.970", "H 1.137 -2.635 4.133", "H 1.525 -0.882 4.262", "H -0.005 -1.518 4.965", "H -2.326 2.125 -0.024", "H -2.845 1.622 1.353", "H -1.398 -0.435 -4.617", "H -0.376 0.720 -4.337", "H 0.992 -0.894 -4.536", "H 1.891 -0.620 -3.290"], "saddle 2": ["N -2.631 1.432 -0.820", "Si -2.568 0.374 0.603", "N -3.734 -0.899 0.873", "N -1.490 -0.947 -0.444", "Si -2.202 -1.886 -1.742", "N -1.180 0.593 1.661", "Si -0.954 1.819 2.834", "O -3.524 1.591 1.484", "C 3.967 -0.200 -0.180", "N 2.825 -0.078 -1.144", "C 1.865 0.964 -0.653", "C 2.119 -1.397 -1.253", "C 3.349 0.321 -2.490", "O -0.668 3.388 -0.699", "O -0.466 -2.623 1.145", "O 1.564 -1.674 2.539", "H -3.445 2.044 -0.853", "H -2.513 1.014 -1.740", "H -3.470 -1.880 0.879", "H -4.516 -0.742 1.502", "H -0.675 -0.441 -0.801", "H -3.161 -1.101 -2.560", "H -1.129 -2.378 -2.646", "H -2.908 -3.057 -1.171", "H -0.396 -0.046 1.554", "H -1.919 1.786 3.969", "H 0.405 1.636 3.418", "H -1.001 3.207 2.288", "H -3.843 1.284 2.342", "H 4.469 0.772 -0.113", "H 3.568 -0.494 0.797", "H 4.659 -0.964 -0.556", "H 1.486 0.658 0.328", "H 1.040 1.042 -1.369", "H 2.396 1.920 -0.578", "H 1.295 -1.292 -1.967", "H 2.837 -2.147 -1.606", "H 1.734 -1.669 -0.265", "H 3.864 1.284 -2.392", "H 2.501 0.409 -3.181", "H 4.045 -0.452 -2.836", "H -1.357 2.657 -0.720", "H -0.579 3.602 0.242", "H -1.162 -2.869 1.772", "H -1.001 -1.764 0.349", "H 0.781 -2.017 1.999", "H 1.723 -0.780 2.203"], "intermediate 2": ["N -2.647 1.429 -0.825", "Si -2.621 0.418 0.622", "N -3.746 -0.890 0.855", "N -1.476 -0.949 -0.498", "Si -2.219 -1.947 -1.757", "N -1.219 0.574 1.659", "Si -0.928 1.795 2.827", "O -3.568 1.622 1.474", "C 3.909 -0.302 -0.159", "N 2.803 -0.093 -1.150", "C 1.845 0.932 -0.623", "C 2.080 -1.388 -1.372", "C 3.379 0.385 -2.449", "O -0.667 3.391 -0.743", "O -0.263 -2.611 1.271", "O 1.647 -1.537 2.623", "H -3.457 2.045 -0.883", "H -2.514 0.998 -1.737", "H -3.445 -1.860 0.888", "H -4.528 -0.747 1.490", "H -0.713 -0.392 -0.894", "H -3.189 -1.150 -2.541", "H -1.169 -2.455 -2.676", "H -2.894 -3.091 -1.110", "H -0.494 -0.138 1.595", "H -1.886 1.808 3.968", "H 0.429 1.561 3.394", "H -0.936 3.174 2.261", "H -3.871 1.340 2.347", "H 4.427 0.652 -0.011", "H 3.469 -0.650 0.782", "H 4.598 -1.054 -0.561", "H 1.419 0.565 0.317", "H 1.053 1.082 -1.364", "H 2.392 1.868 -0.457", "H 1.275 -1.218 -2.095", "H 2.796 -2.123 -1.761", "H 1.666 -1.725 -0.416", "H 3.899 1.334 -2.270", "H 2.558 0.526 -3.161", "H 4.081 -0.372 -2.818", "H -1.356 2.663 -0.744", "H -0.541 3.598 0.194", "H -0.948 -2.887 1.897", "H -0.999 -1.607 0.208", "H 0.873 -1.951 2.083", "H 1.699 -0.619 2.323"], "intermediate 3": ["N 0.868 -1.007 -1.864", "Si 1.824 -0.611 -0.469", "N 3.359 -1.425 -0.181", "N 1.132 0.238 0.889", "Si 1.508 1.841 1.385", "N 0.933 -2.409 0.423", "Si -0.812 -2.679 0.281", "O 2.483 0.869 -1.094", "C -3.432 2.578 -1.770", "N -2.242 1.727 -1.449", "C -1.002 2.372 -1.992", "C -2.408 0.373 -2.071", "C -2.116 1.580 0.038", "O 3.722 -1.377 2.667", "O 1.230 -2.115 3.208", "O -0.893 -0.724 3.753", "H 0.636 -1.964 -2.112", "H 1.004 -0.450 -2.703", "H 4.161 -1.002 -0.650", "H 3.415 -2.434 -0.299", "H 0.708 -0.313 1.628", "H 2.958 2.104 1.602", "H 0.829 2.053 2.694", "H 1.010 2.893 0.464", "H 1.440 -3.221 0.057", "H -1.132 -3.121 -1.094", "H -1.240 -3.738 1.231", "H -1.521 -1.427 0.610", "H 2.991 0.782 -1.910", "H -3.504 2.680 -2.859", "H -4.328 2.088 -1.371", "H -3.293 3.561 -1.302", "H -1.105 2.459 -3.081", "H -0.897 3.363 -1.536", "H -0.142 1.743 -1.738", "H -2.535 0.503 -3.153", "H -1.506 -0.214 -1.862", "H -3.295 -0.103 -1.637", "H -3.026 1.101 0.417", "H -1.998 2.578 0.476", "H -1.237 0.962 0.253", "H 2.795 -1.668 2.931", "H 3.666 -1.341 1.679", "H 1.160 -2.983 3.630", "H 1.159 -2.365 1.453", "H -1.263 -0.472 2.894", "H -0.066 -1.285 3.533"], "saddle 3": ["N 0.262 2.113 3.304", "Si 0.343 0.501 2.666", "N -1.004 -0.561 2.892", "N 1.389 0.267 1.293", "Si 2.869 -0.595 1.316", "N -1.130 1.420 0.981", "Si -2.452 2.459 1.462", "O -1.194 2.930 -2.332", "C -0.720 -2.135 -0.335", "N -0.490 -1.958 -1.806", "C -1.392 -2.879 -2.570", "C -0.782 -0.538 -2.189", "C 0.939 -2.277 -2.127", "O 1.348 -0.137 3.905", "O 0.859 2.376 -0.828", "O 2.537 1.181 -2.412", "H 0.943 2.321 4.032", "H 0.198 2.904 2.670", "H -0.882 -1.384 3.477", "H -1.711 -0.727 2.185", "H 1.253 0.890 0.486", "H 2.696 -1.987 1.814", "H 3.380 -0.676 -0.082", "H 3.960 0.015 2.129", "H -1.450 0.579 0.496", "H -3.139 1.899 2.649", "H -1.897 3.795 1.779", "H -3.466 2.618 0.384", "H -1.860 2.276 -2.074", "H -1.767 -1.894 -0.116", "H -0.052 -1.453 0.205", "H -0.505 -3.177 -0.072", "H -2.431 -2.632 -2.322", "H -1.164 -3.911 -2.277", "H -1.210 -2.737 -3.642", "H -0.613 -0.424 -3.265", "H -1.827 -0.319 -1.940", "H -0.113 0.120 -1.627", "H 1.582 -1.589 -1.569", "H 1.139 -3.313 -1.833", "H 1.091 -2.148 -3.205", "H -0.389 2.726 -1.741", "H 1.269 -1.084 4.077", "H 1.270 3.183 -0.487", "H -0.461 1.879 0.324", "H 1.891 1.650 -1.775", "H 2.884 0.435 -1.901"], "the products' complex": ["N -3.020 -0.614 -0.469", "Si -1.566 -1.513 -0.176", "N -1.616 -3.246 -0.469", "N -1.389 -1.433 1.554", "Si -2.056 -0.284 2.650", "N 1.963 -1.522 0.741", "Si 1.954 -1.353 2.463", "O -1.048 0.317 -3.304", "C 1.252 4.182 -0.328", "N 0.747 2.774 -0.409", "C -0.711 2.781 -0.757", "C 1.512 2.026 -1.460", "C 0.934 2.096 0.914", "O -0.387 -0.897 -1.063", "O 1.044 -4.163 0.000", "O 1.084 -2.537 -2.535", "H -3.902 -0.942 -0.079", "H -3.174 -0.236 -1.401", "H -2.323 -3.769 0.050", "H -1.685 -3.518 -1.450", "H -0.941 -2.236 1.994", "H -1.800 1.111 2.216", "H -1.429 -0.490 3.983", "H -3.531 -0.411 2.832", "H 2.828 -1.260 0.270", "H 1.102 -2.397 3.084", "H 1.476 -0.039 2.970", "H 3.354 -1.547 2.921", "H -0.806 -0.145 -2.440", "H 1.115 4.658 -1.306", "H 0.679 4.714 0.440", "H 2.316 4.155 -0.063", "H -1.250 3.338 0.019", "H -1.063 1.745 -0.798", "H -0.834 3.267 -1.732", "H 1.351 2.521 -2.425", "H 1.139 0.997 -1.489", "H 2.575 2.044 -1.192", "H 2.005 2.064 1.143", "H 0.529 1.082 0.837", "H 0.393 2.665 1.678", "H -1.315 -0.398 -3.898", "H 0.522 -1.907 -1.988", "H 0.090 -3.904 -0.112", "H 1.162 -1.181 0.189", "H 1.249 -3.265 -1.911", "H 1.472 -3.327 0.304"], "saddle 4": ["N 0.846 -0.977 -1.837", "Si 1.730 -0.688 -0.357", "N 3.318 -1.439 -0.089", "N 1.040 0.255 0.955", "Si 1.440 1.866 1.387", "N 0.891 -2.324 0.441", "Si -0.833 -2.597 0.323", "O 2.444 0.822 -0.970", "C -3.424 2.611 -1.892", "N -2.251 1.752 -1.531", "C -0.995 2.358 -2.082", "C -2.433 0.380 -2.109", "C -2.143 1.653 -0.039", "O 3.829 -1.236 2.678", "O 1.374 -2.393 2.921", "O -0.558 -0.912 4.019", "H 0.527 -1.901 -2.111", "H 1.040 -0.406 -2.655", "H 4.088 -1.039 -0.623", "H 3.388 -2.454 -0.138", "H 0.522 -0.240 1.675", "H 2.885 2.115 1.647", "H 0.729 2.151 2.669", "H 0.988 2.906 0.426", "H 1.373 -3.146 0.062", "H -1.273 -2.972 -1.046", "H -1.229 -3.712 1.228", "H -1.560 -1.381 0.750", "H 3.017 0.711 -1.739", "H -3.483 2.678 -2.985", "H -4.332 2.148 -1.487", "H -3.275 3.606 -1.455", "H -1.085 2.409 -3.173", "H -0.880 3.363 -1.659", "H -0.149 1.724 -1.795", "H -2.548 0.476 -3.195", "H -1.541 -0.212 -1.871", "H -3.331 -0.067 -1.668", "H -3.065 1.201 0.346", "H -2.013 2.663 0.367", "H -1.277 1.028 0.206", "H 2.974 -1.672 2.923", "H 3.748 -1.221 1.685", "H 1.328 -3.321 3.195", "H 1.164 -2.375 1.705", "H -1.160 -0.704 3.290", "H 0.152 -1.487 3.608"], "intermediate 4": ["N -1.956 -0.680 -3.460", "Si -1.047 -0.227 -2.045", "N -2.346 -1.421 -0.997", "N 0.254 -1.261 -1.479", "Si 1.734 -1.535 -2.297", "N -1.540 1.104 -1.016", "Si -1.377 2.773 -1.367", "O 0.014 0.766 -3.053", "C 0.470 0.647 1.985", "N 1.932 0.837 1.713", "C 2.588 -0.502 1.566", "C 2.565 1.582 2.849", "C 2.100 1.618 0.444", "O -2.009 -1.718 1.847", "O 0.004 -3.143 1.043", "O -2.990 0.684 1.747", "H -2.890 -1.075 -3.418", "H -1.818 -0.162 -4.322", "H -2.331 -2.373 -1.372", "H -3.308 -1.087 -1.101", "H 0.080 -1.903 -0.703", "H 2.431 -2.661 -1.613", "H 1.575 -1.915 -3.729", "H 2.669 -0.375 -2.276", "H -2.066 0.908 -0.162", "H 0.030 3.258 -1.431", "H -2.048 3.534 -0.277", "H -2.013 3.188 -2.650", "H 0.740 1.190 -2.577", "H 0.007 1.633 2.100", "H 0.360 0.059 2.904", "H 0.027 0.120 1.135", "H 2.460 -1.057 2.502", "H 3.652 -0.349 1.352", "H 2.103 -1.035 0.741", "H 2.426 0.999 3.767", "H 3.633 1.705 2.632", "H 2.077 2.559 2.938", "H 3.172 1.738 0.247", "H 1.621 2.596 0.573", "H 1.618 1.064 -0.367", "H -2.694 -2.316 2.179", "H -2.180 -1.507 0.030", "H -0.800 -2.607 1.376", "H -0.371 -3.965 0.697", "H -3.929 0.584 1.538", "H -2.630 -0.270 1.808"], "saddle 5": ["N -2.007 -1.267 -3.080", "Si -1.117 -0.733 -1.629", "N -2.096 -1.935 -0.517", "N 0.391 -1.515 -1.181", "Si 1.898 -1.260 -1.958", "N -1.763 0.629 -0.719", "Si -1.568 2.272 -1.170", "O -0.154 0.447 -2.607", "C 0.217 1.500 2.291", "N 1.681 1.223 2.126", "C 1.891 -0.252 1.953", "C 2.422 1.697 3.339", "C 2.190 1.943 0.915", "O -1.375 -1.958 1.898", "O 0.694 -3.639 1.767", "O -4.084 0.514 -3.554", "H -1.508 -1.222 -3.968", "H -2.463 -2.176 -3.024", "H -1.990 -2.906 -0.824", "H -3.102 -1.751 -0.552", "H 0.360 -2.274 -0.506", "H 2.837 -2.285 -1.404", "H 1.890 -1.468 -3.433", "H 2.545 0.054 -1.703", "H -2.397 0.448 0.056", "H -0.200 2.833 -1.031", "H -2.424 3.067 -0.234", "H -2.050 2.612 -2.539", "H -0.433 0.571 -3.523", "H 0.077 2.582 2.402", "H -0.138 0.974 3.185", "H -0.307 1.134 1.400", "H 1.511 -0.764 2.844", "H 2.964 -0.438 1.832", "H 1.342 -0.578 1.062", "H 2.038 1.160 4.214", "H 3.489 1.487 3.199", "H 2.256 2.776 3.448", "H 3.260 1.728 0.807", "H 2.026 3.018 1.054", "H 1.639 1.584 0.040", "H -1.076 -1.065 2.122", "H -1.720 -1.913 0.769", "H 1.434 -3.146 1.384", "H -0.055 -2.973 1.823", "H -3.694 1.390 -3.414", "H -3.330 -0.124 -3.361"]}, "run_times": ["search by a learned potential (OrbMol-v2) plus a model of solvation (47 atoms): 1,047 s on 32 vCPUs (Intel Xeon).", "convergence of saddles, with the descents to their ends, by B3LYP-D4 in C-PCM water, in PySCF, 10 runs (47 atoms): 960 to 4,829 s each on 16 vCPUs (AMD EPYC, Intel Xeon).", "relaxation of the lowest candidates by B3LYP-D4 in C-PCM water, in PySCF, 8 runs (47 atoms): 156 to 2,577 s each on 16 vCPUs (AMD EPYC, Intel Xeon).", "vibrations by B3LYP-D4 in C-PCM water, in PySCF, 22 runs (47 atoms): 1,465 to 2,827 s each on 32 vCPUs (AMD EPYC, Intel Xeon).", "def2-TZVPD single points in PySCF, in four functionals in SMD water, and in ωB97M-V also in C-PCM and a vacuum, 16 runs (47 atoms): 932 to 2,482 s each on 16 vCPUs (AMD EPYC, Intel Xeon).", "search by a learned potential (OrbMol-v2) plus a model of solvation, 4 runs (15 to 28 atoms): 139 to 2,044 s each on 16 vCPUs (AMD EPYC, Intel Xeon).", "relaxation of the lowest candidates by B3LYP-D4 in C-PCM water, in PySCF, 2 runs (19 to 28 atoms): 219 to 419 s each on 8 vCPUs (AMD EPYC).", "vibrations by B3LYP-D4 in C-PCM water, in PySCF, 3 runs (15 to 28 atoms): 123 to 659 s each on 16 vCPUs (AMD EPYC).", "search by a learned potential (OrbMol-v2) plus a model of solvation, 2 runs (3 to 7 atoms): 10 to 22 s each on 4 vCPUs (AMD EPYC).", "relaxation of the lowest candidates by B3LYP-D4 in C-PCM water, in PySCF, 3 runs (3 to 15 atoms): 17 to 186 s each on 4 vCPUs (AMD EPYC).", "vibrations by B3LYP-D4 in C-PCM water, in PySCF, 2 runs (3 to 7 atoms): 7 to 32 s each on 4 vCPUs (AMD EPYC).", "def2-TZVPD single points in PySCF, in four functionals in SMD water, and in ωB97M-V also in C-PCM and a vacuum, 5 runs (3 to 28 atoms): 18 to 758 s each on 4 vCPUs (AMD EPYC)."]}